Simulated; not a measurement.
{"formula": "Pb2VO2(SeO3)2Cl", "space_group": "P2_1", "property": "relaxed structure and ground state", "method": {"name": "PBE", "program": "dft", "in_general": "The crystal is relaxed with density functional theory in a plane-wave PAW code, using PBE, a GGA functional, with spin. DFT starts from a learned potential's guess (PET-MAD or PET-OMat) where that lies near the starting structure, and from the starting structure too where the guess goes far. A few collinear magnetic orders are tried wherever a moment survives, and the relaxation keeps the starting symmetry unless such an order lowers it. All this is at 0 K, for perfectly ordered crystals, without zero-point energy, spin–orbit coupling, a Hubbard U or long-range dispersion forces.", "caveats": ["Spin–orbit coupling, which is left out, may narrow this gap. In our tests on 186 insulators with lead, pooled over methods from PBE and r²SCAN to hybrids and G₀W₀, it took 0.3 eV off the gap in the median, and up to 1.4."]}, "values": {"volume_Å3_per_atom": 16.79, "density_g_per_cm3": 5.56, "formation_energy_eV_per_atom": -1.339, "band_gap_eV": 1.61, "least_direct_gap_eV": 1.66, "magnetic_order": "none"}, "structure": {"cell": {"a": 8.604, "b": 5.37, "c": 11.012, "beta": 112.49}, "sites": [["Pb", "2a", 0.1759, 0, 0.1907], ["Pb", "2a", 0.3034, 0.458, 0.4995], ["V", "2a", 0.3526, 0.4796, 0.9421], ["Se", "2a", 0.1295, 0.962, 0.8085], ["Se", "2a", 0.4881, 0.4491, 0.2718], ["Cl", "2a", 0.1367, 0.9414, 0.4483], ["O", "2a", 0.0815, 0.4076, 0.256], ["O", "2a", 0.1342, 0.2341, 0.8925], ["O", "2a", 0.1868, 0.7365, 0.9379], ["O", "2a", 0.3267, 0.3789, 0.1262], ["O", "2a", 0.3322, 0.5179, 0.7899], ["O", "2a", 0.4192, 0.705, 0.3324], ["O", "2a", 0.4397, 0.2248, 0.3679], ["O", "2a", 0.4752, 0.1594, 0.9686]], "relaxed_in": "PBE", "starting_structure": "a measured one from the Crystallography Open Database", "before_relaxation": {"space_group": "P2_1", "cell": {"a": 8.333, "b": 5.317, "c": 10.71, "beta": 111.7}, "sites": [["Pb", "2a", 0.1767, 0, 0.1829], ["Pb", "2a", 0.2927, 0.458, 0.5025], ["V", "2a", 0.3467, 0.4774, 0.9432], ["Se", "2a", 0.125, 0.9668, 0.808], ["Se", "2a", 0.4919, 0.4532, 0.2748], ["Cl", "2a", 0.1195, 0.9442, 0.4466], ["O", "2a", 0.0885, 0.4186, 0.2591], ["O", "2a", 0.1312, 0.2324, 0.8981], ["O", "2a", 0.174, 0.7419, 0.9349], ["O", "2a", 0.3269, 0.3834, 0.1282], ["O", "2a", 0.3293, 0.5123, 0.7878], ["O", "2a", 0.424, 0.7131, 0.3324], ["O", "2a", 0.4433, 0.233, 0.3738], ["O", "2a", 0.4784, 0.1561, 0.9692]]}}, "measured": ["Measured at an unlisted temperature: a = 8.333 Å, b = 5.317 Å, c = 10.710 Å and β = 111.70° (Cao et al., Inorganic Chemistry, 2014; COD 4340646). The relaxed volume is 6.6% larger. In the measured cell, the relaxed fractional coordinates put every atom within 0.14 Å of its measured place."], "notes_on_the_results": {"notes": ["Relaxed Pb₂VO₂(SeO₃)₂Cl: space group P2_1, 28 atoms in the primitive cell, 16.79 Å³ per atom, 5.56 g/cm³", "Neighbours: Pb1 has 5 O at 2.53 to 2.85 Å and 1 Cl at 3.00 Å [2 more O at 3.16 Å]. Pb2 has 5 O at 2.52 to 2.75 Å and 2 Cl at 2.91 and 3.07 Å [1 more O at 3.13 Å]. V has 6 O (2 at 1.63 to 1.73 and 4 at 1.97 to 2.19 Å, the nearest two 104° apart) [VO₆ octahedron, uneven bonds, angles 73 to 104°]. Se1 and Se2 have 3 O at 1.70 to 1.79 Å [SeO₃ trigonal pyramid]. Cl has 3 Pb (1 at 2.91, 1 at 3.00 and 1 at 3.07 Å). O1 has 1 Se at 1.70 Å and 2 Pb at 2.53 and 2.64 Å. O2 and O4 have 1 Se at 1.71 to 1.72 Å, 1 V at 2.19 Å (Se–O–V 119°) and 1 Pb at 2.65 to 2.85 Å. O3 has 1 Se at 1.79 Å and 1 V at 1.97 Å (Se–O–V 118°). O5 has 1 V at 1.63 Å. O6 and O7 have 1 Se at 1.73 to 1.76 Å and 3 Pb at 2.52 to 2.75 Å. O8 has 2 V at 1.73 and 1.98 Å (150° apart). The shortest V–V distance is 3.58 Å and Pb–Pb 4.00 Å.", "DFT ends in this structure both from the starting structure and from a learned potential's guess.", "Formation energy: −1.339 eV per atom, from fcc Pb (space group Fm-3m), bcc V (space group Im-3m), trigonal Se (space group P3_121), Cl₂ molecules and O₂ molecules.", "Magnetism: no moments survive from a start with parallel spins.", "Band gap (PBE): 1.61 eV, indirect, from a point near k = (0, 0.33, 0.5) to Γ. The least direct gap is 1.66 eV, at the zone-boundary point k = (0, 0, 0.5). Spin–orbit coupling, which is left out, may narrow this gap. In our tests on 186 insulators with lead, pooled over methods from PBE and r²SCAN to hybrids and G₀W₀, it took 0.3 eV off the gap in the median, and up to 1.4. Here k is in the reciprocal axes of the conventional cell."]}, "run_times": {"this_calculation": ["The learned potential PET-OMat, first guess at the structure, which DFT may not use (28 atoms): 10 s on 4 vCPUs (Intel Xeon).", "PBE single point, 2 runs (28 atoms, 24 k-points, spin-polarised): 53 to 68 s each on 4 vCPUs (Intel Xeon).", "PBE relaxation, 2 runs (28 atoms): 22 s (96 k-points, 2 steps) and 46 s (24 k-points, 14 steps) on 16 vCPUs.", "PBE relaxation (28 atoms, 12 k-points, 11 steps): 28 s on 4 vCPUs (AMD EPYC).", "PBE single point with band energies (28 atoms, 24 k-points, bands at 58 k-points): 21 s on 16 vCPUs (AMD EPYC).", "PBE single point with band energies (28 atoms, 24 k-points, bands at 20 k-points): 43 s on 4 vCPUs (Intel Xeon).", "Together these used 37 vCPU-minutes."]}}